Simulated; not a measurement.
{"step": "AlHF* → AlH* + F*", "face": "Ru(0001)", "about": "Part of a network of reactions for the thermal atomic layer deposition of Ru on itself. The slab was cut from the crystal at rev-vdW-DF2's lattice (a = 2.711, c = 4.276 Å), and is 6.4 Å thick, with its lowest 50% of atoms held. In rev-vdW-DF2's tests of this slab with Cl, CO and an adatom, a finer k-mesh than the energies' moved an energy of adsorption by up to 0.01 eV (0.5%), a wider cell (where the site was the same) by 0.01 eV (0.6%), and more held layers by 0.07 eV (3.3%), where the percentages are of those energies' mean size.", "method": "Plane-wave PAW DFT in our DFT code. rev-vdW-DF2 made the structures and vibrations, from starts that learned potentials proposed, and r²SCAN+rVV10, optB88-vdW and RPBE are single points on those structures. optB88-vdW is close kin to rev-vdW-DF2, so their agreement shows little, and RPBE has no dispersion, so it binds large fragments too weakly. A star marks what is adsorbed. Each fragment is alone in its cell on a clean face, where a film that grows is crowded and rough. Energies are electronic, with no zero-point energy unless they say so. The slab is Ru64, with its lowest 32 atoms held, in a cell of 1.02 nm² by 22.5 Å, with a dipole correction. Its k-mesh is 2×2 shifted for structures and 3×3 shifted for energies, which are extrapolated from a Gaussian smearing of 0.2 eV. Each energy had a search for lower electronic states. rev-vdW-DF2's also tested for a magnet, and the other methods have spin only where it found one. Wavenumbers are with the slab held still, so by the reduced mass the stretch of a bond to one of its atoms is too low, by up to about half where that atom is much the lighter. Reactants and products are each at their lowest found, and apart, from runs that aren't among those timed here. Atoms count as bonded within 1.22 times the sum of their covalent radii plus 0.1 Å, and hollows of different stacking aren't told apart.", "search": "The learned potential PET-MAD began 18 scans and 40 guesses with the bonds half made, and refined the lowest, which it also tried at 24 other places. Another learned potential climbed from 32 copies of the lowest tops. DFT tried 4 of the lowest paths, and a lower one may exist. Moves between sites and conformers are taken to be faster than the step. One calculator jumped between all these structures, which is the likely cause of any warning on its trajectory's energy.", "known_errors": ["Against 15 barriers of small molecules on Ru, Rh, Ir and NiAl, derived from measurements (three are those of functionals that match molecular beams, one of them RPBE), the mean absolute error was 0.41 eV (46% of the mean size) in rev-vdW-DF2, 0.50 (55%) in r²SCAN+rVV10, 0.35 (39%) in optB88-vdW and 0.16 (18%) in RPBE. On average rev-vdW-DF2 put the 7 from the gas 0.56 eV (77%) too low, the 5 splittings on the surface 0.29 eV (31%) too low and the 3 recombinations 0.28 eV (22%) too high. In rev-vdW-DF2, 29 differences between them of over 0.2 eV (0.87 on average) were 58% off, and 86% had the right sign. So rev-vdW-DF2 missed our pass mark (0.2 eV and 25%, with differences under 50% off and 85% right in sign). RPBE met it. Trends between faces are barely tested. No measured case had a halogen, a precursor or a large ligand, or was on Mo or a silicide.", "In all 26 whole reactions that were checked against tabulated enthalpies (of metal halides, carbonyls and RuO₄), all four methods put the way from the gaseous precursor to the film too far uphill, by a mean 1.6 to 1.9 eV a molecule (47% to 57% of the mean size). Their spread doesn't show this error, and how it's shared among the steps is unknown.", "A random 162 steps were searched again on PET-MAD alone, about three times as hard and from another seed. In rev-vdW-DF2 its top was over 0.1 eV lower (about 14% of a typical barrier) in 24, and that much higher in 11. Only 10 of the lower ones were converged saddles that lead to the products, and those were at most 0.5 eV lower.", "As a test of the program alone, VASP made r²SCAN+rVV10 single points on the same structures for 1099 steps of smaller fragments without spin. Its barriers differed from our DFT code's by a mean 0.004 eV (0.6% of their mean size), and by at most 0.03."], "outcome": "The top is a saddle that was converged on DFT's forces, with a negative curvature along its mode. DFT relaxations from its two sides gave the structures before and after it. Those could stop at 0.05 eV/Å, so either may be a shelf and no true minimum.", "top_above_the_reactants_eV": {"rev-vdW-DF2": 1.99, "r²SCAN+rVV10": 2.08, "optB88-vdW": 1.94, "RPBE": 2.1, "range": "0.16 eV, 8% of their mean size (0.14 eV without RPBE)"}, "reaction_energy_eV": {"rev-vdW-DF2": 1.75, "r²SCAN+rVV10": 1.77, "optB88-vdW": 1.78, "RPBE": 2.03, "range": "0.28 eV, 15% of their mean size (0.03 eV without RPBE)", "signs": "agree"}, "rates": {"about": "By transition-state theory, at kT/h over the highest in free energy of the top and the two sides, with no tunnelling, diffusion or count of equivalent paths. Where two fragments meet, a constant is per site, and is to be multiplied by both coverages. The adsorbate's atoms vibrate harmonically on a rigid slab, with imaginary modes and those under 50 cm⁻¹ raised to that, which understates the entropy of what is loosely bound.", "°C": [200, 300, 400], "forward": {"rev-vdW-DF2_zero_point_change_to_the_top_eV": -0.04, "rev-vdW-DF2_prefactor_over_the_top_at_300_°C_per_s": "5.5e+12", "log10_rate_constant_per_s": {"rev-vdW-DF2": [-8.1, -4.4, -1.8], "r²SCAN+rVV10": [-9.1, -5.3, -2.5], "optB88-vdW": [-7.6, -4.0, -1.5], "RPBE": [-9.3, -5.4, -2.7], "range": [1.7, 1.4, 1.2], "range_without_RPBE": [1.5, 1.3, 1.0]}}, "backward": {"rev-vdW-DF2_zero_point_change_to_the_top_eV": -0.01, "rev-vdW-DF2_prefactor_over_the_top_at_300_°C_per_s": "1.2e+13", "log10_rate_constant_per_s": {"rev-vdW-DF2": [10.6, 11.1, 11.4], "r²SCAN+rVV10": [9.8, 10.4, 10.8], "optB88-vdW": [11.4, 11.7, 11.9], "RPBE": [12.4, 12.5, 12.6], "range": [2.6, 2.1, 1.8], "range_without_RPBE": [1.6, 1.3, 1.1]}}}, "in_rev-vdW-DF2": {"apart": {"AlHF*": "Al to 3 Ru; H to 1 Ru", "AlH*": "Al to 3 Ru; H to 1 Ru", "F*": "F to 3 Ru"}, "along_the_path": {"before": {"eV_against_the_top_on_the_structures_mesh": -0.89, "parting_Al1–F2_Å": 1.76, "bonded": "Al to 3 Ru; F to 1 Ru"}, "top": {"eV_against_the_top_on_the_structures_mesh": 0.0, "parting_Al1–F2_Å": 2.68, "bonded": "Al to 3 Ru; F to 1 Ru"}, "after": {"eV_against_the_top_on_the_structures_mesh": -0.08, "parting_Al1–F2_Å": 3.41, "bonded": "Al to 3 Ru; F to 3 Ru"}}, "at_the_top": {"bonds_to_the_slab_Å": {"Al1–Ru(s)": [2.53, 2.56, 2.62], "F2–Ru(s)": [2.1]}, "own_bonds_Å": {"Al1–H3": 1.58}, "bader_charge_e": 0.42, "bader_charges_e": {"Al1": 1.75, "F2": -0.67, "H3": -0.66}, "work_function_eV": {"clean": 5.3, "with_it": 5.42}, "d_band_centre_of_the_bonded_atoms_when_clean_eV": -1.46, "largest_move_of_a_slab_atom_Å": 0.07, "wavenumbers_cm-1": "149i 69 107 123 298 368 381 450 1884", "structure_Å": "Al1 0.00 0.00 2.01; F2 -2.47 -1.01 1.84; H3 -0.07 -0.06 3.60; Ru(s) -1.46 -0.87 0.02; Ru(s) 1.36 -0.87 0.02; Ru(s) -0.05 1.56 0.02"}}, "run_times": ["a search for a fragment's poses with the learned potential PET-MAD (67 atoms): 140 s on 16 vCPUs (AMD EPYC).", "a search for a step's saddles with the learned potential PET-MAD (67 atoms): 585 s on 16 vCPUs (AMD EPYC).", "rev-vdW-DF2 search for a saddle and its ends in our DFT code, with the learned potential PET-MAD choosing the steps, 2 runs (67 atoms): 292 to 578 s each on 16 vCPUs (AMD EPYC).", "rev-vdW-DF2 relaxation of a slab in our DFT code (64 atoms): 29 s on 16 vCPUs (AMD EPYC).", "rev-vdW-DF2 single point on a slab in our DFT code, with a search for lower electronic states, 3 runs (64 to 67 atoms): 16 to 310 s each on 16 vCPUs (AMD EPYC).", "r²SCAN+rVV10 single point on a slab in our DFT code, with a search for lower electronic states, 2 runs (64 to 67 atoms): 130 to 211 s each on 16 vCPUs (AMD EPYC, Intel Xeon).", "optB88-vdW single point on a slab in our DFT code, with a search for lower electronic states, 2 runs (64 to 67 atoms): 32 to 88 s each on 16 vCPUs (AMD EPYC, Intel Xeon).", "RPBE single point on a slab in our DFT code, with a search for lower electronic states, 2 runs (64 to 67 atoms): 24 to 33 s each on 16 vCPUs (AMD EPYC).", "searches for saddles and their ends with a learned potential, and not DFT (67 atoms): 12 s on one shared H100.", "rev-vdW-DF2 force constants of an adsorbate by finite differences in our DFT code (67 atoms): 202 s on 16 vCPUs (AMD EPYC)."]}